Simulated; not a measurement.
{"formula": "Sc6MgNi2", "space_group": "Immm", "property": "relaxed structure and formation energy", "method": {"name": "r²SCAN", "program": "dft", "known_error": "On alloys and other crystals with few anions or none in our tests, it missed measured formation enthalpies by 0.05 eV per atom and volumes by 1.5% on average. Its competing phases and elements may have used any of our builds. Put on one zero, their energies agreed within 0.13 meV per atom in nine of ten, but about one magnetic run in fifty ended in another state."}, "notes": ["A learned potential took the relaxation's first steps, and DFT finished it. No distortion of lower symmetry was looked for, except any that an order of spins or orbitals brings, so the crystal may be unstable against one.", "The hull is built from a list of measured and predicted phases of these elements, in the same method. Most of those were relaxed by a learned potential and then loosely by DFT, which in a few left the potential's cell as it was.", "In our tests the cohesive energies of 22 transition metals missed by 0.4 eV per atom on average, and a compound carries its elements' errors in proportion.", "The states at the Fermi level are averaged over about 0.1 eV.", "A label such as Sc1 counts that element's sites, in the structure's order.", "The formation energy is relative to hcp Sc (ferromagnetic in r²SCAN, unlike the real metal; the moments lower that metal by about 40 meV per Sc atom), hcp Mg and ferromagnetic fcc Ni.", "Our list of phases has no other structure of this formula, so none was compared."], "values": {"formation_energy_eV_per_atom": -0.214, "energy_above_hull_meV_per_atom": 26, "cohesive_energy_eV_per_atom": 4.12, "band_gap_eV": 0.0, "states_at_fermi_level_per_eV_per_atom": 1.23, "unenhanced_sommerfeld_coefficient_mJ_per_K2_per_mol_of_atoms": 2.9, "density_g_per_cm3": 3.67, "volume_Å3_per_atom": 20.67, "magnetic_order": "none", "dimensions_of_bonding": 3, "is_polar": false, "nearest_neighbours_Å": {"Ni–Ni": 2.35, "Sc–Ni": 2.54, "Sc–Mg": 2.9}, "neighbours": {"Sc1": "2 Ni at 2.54 and 2.93 Å, 2 Mg at 2.90 and 3.14 Å and 8 Sc at 3.18 to 3.37 Å", "Sc2": "3 Ni (1 at 2.54 and 2 at 2.77 Å), 1 Mg at 3.14 Å and 10 Sc at 3.18 to 3.51 Å", "Sc3": "3 Ni (2 at 2.76 and 1 at 2.95 Å), 2 Mg at 3.05 and 3.38 Å and 9 Sc at 3.25 to 3.45 Å", "Mg1": "8 Sc (4 at 2.90 and 4 at 3.05 Å) and 2 Ni at 3.17 Å", "Mg2": "12 Sc (8 at 3.14 and 4 at 3.38 Å) [icosahedron]", "Ni1": "8 Sc (2 at 2.54, 4 at 2.77 and 2 at 2.95 Å), 1 Ni at 2.66 Å and 1 Mg at 3.17 Å", "Ni2": "1 Ni at 2.35 Å and 8 Sc (2 at 2.54, 4 at 2.76 and 2 at 2.93 Å)"}, "lowest_mixture_of_other_formulas": [{"formula": "Sc3Ni", "space_group": "Pnma", "share_of_atoms": 0.533, "formation_energy_eV_per_atom": -0.257, "structure_is_by_analogy": true}, {"formula": "Sc9Mg5Ni4", "space_group": "P4/mmm", "share_of_atoms": 0.4, "formation_energy_eV_per_atom": -0.255, "structure_is_by_analogy": true}, {"formula": "Sc", "share_of_atoms": 0.067}], "energy_above_that_mixture_meV_per_atom": 26}, "structure": {"cell": {"a": 8.807, "b": 8.989, "c": 9.4}, "sites": [["Sc", "8l", 0, 0.2101, 0.2336], ["Sc", "8m", 0.3005, 0, 0.3207], ["Sc", "8n", 0.2891, 0.1862, 0], ["Mg", "2a", 0, 0, 0], ["Mg", "2c", 0.5, 0.5, 0], ["Ni", "4g", 0, 0.3521, 0], ["Ni", "4j", 0.5, 0, 0.1248]], "relaxed_in": "r²SCAN", "before_relaxation": {"source": "a calculated one from the Alexandria database", "space_group": "Immm", "cell": {"a": 8.802, "b": 8.946, "c": 9.489}, "sites": [["Sc", "8l", 0, 0.2082, 0.2351], ["Sc", "8m", 0.2991, 0, 0.3193], ["Sc", "8n", 0.2883, 0.1866, 0], ["Mg", "2a", 0, 0, 0], ["Mg", "2c", 0.5, 0.5, 0], ["Ni", "4g", 0, 0.351, 0], ["Ni", "4j", 0.5, 0, 0.1258]]}}, "notes_on_the_results": {"notes": ["The relaxed crystal is itself among the listed phases, one from Alexandria.", "No lower state came from starting with parallel or opposed spins. The first, coarse run had moments, which died in the relaxation."]}, "run_times": {"relaxation_and_ground_state": ["The learned potential PET-OMat, first guess at the structure, which DFT may not use (18 atoms): 15 s on 4 vCPUs (Intel Xeon).", "r²SCAN single point, 3 runs (18 atoms): from 26 s (3×3×3 k-mesh, spin-polarised) to 95 s (256 k-points) on 4 vCPUs, summing to 2.5 min.", "r²SCAN single point, 18 runs (18 atoms, 5×5×5 k-mesh, spin-polarised, light settings): 14 to 67 s each on 16 vCPUs (AMD EPYC), summing to 7.6 min.", "r²SCAN relaxation, 2 runs (18 atoms, 108 k-points, spin-polarised, 5 steps): 30 to 36 s each on 16 vCPUs (AMD EPYC).", "r²SCAN single point with band energies (18 atoms, 5×5×5 k-mesh, bands at 102 k-points): 74 s on 4 vCPUs (Intel Xeon 6975P-C).", "Together these used 2.6 vCPU-hours."]}}